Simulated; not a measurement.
{"formula": "Ca8Au2Sn", "space_group": "C2/m", "property": "electric field gradients and quadrupole couplings", "method": {"name": "r²SCAN", "program": "dft", "known_error": "These runs use's own PAW data, which differ from the ground state's."}, "notes": ["The gradients are for atoms at rest. Vzz is the tensor's principal value of largest size. A coupling is the size of eQVzz/h, for the isotope's tabulated quadrupole moment Q (Stone, IAEA, INDC(NDS)-0833, 2021). A site's number counts its element's sites in the structure's order.", "Spin–orbit coupling is left out, which can move the gradients at and beside Au and Sn. In our tests it moved some heavy elements' by next to nothing, and Bi's in Bi₂Se₃ by over half."], "caution": "Some of these results are doubtful; see the notes after them.", "values": {"sites": {"Ca1": {"Vzz_1e21_V_per_m2": 3.19, "asymmetry": 0.31, "isotope": "43Ca", "quadrupole_coupling_size_MHz": 3.14, "highest_NQR_line_MHz": 0.667}, "Ca2": {"Vzz_1e21_V_per_m2": 2.57, "asymmetry": 0.16, "isotope": "43Ca", "quadrupole_coupling_size_MHz": 2.53, "highest_NQR_line_MHz": 0.541}, "Ca3": {"Vzz_1e21_V_per_m2": -2.18, "asymmetry": 0.9, "isotope": "43Ca", "quadrupole_coupling_size_MHz": 2.15, "highest_NQR_line_MHz": 0.421}, "Au": {"Vzz_1e21_V_per_m2": 7.94, "asymmetry": 0.58, "Vzz_axis": "along c", "isotope": "197Au", "quadrupole_coupling_size_MHz": 105, "highest_NQR_line_MHz": 55.4}, "Sn": {"Vzz_1e21_V_per_m2": 9.41, "asymmetry": 0.68}}}, "structure": {"cell": {"a": 9.345, "b": 13.832, "c": 5.608, "beta": 104.17}, "sites": [["Ca", "4g", 0, 0.2405, 0], ["Ca", "4i", 0.3757, 0, 0.1938], ["Ca", "8j", 0.195, 0.1311, 0.5833], ["Au", "4h", 0, 0.3163, 0.5], ["Sn", "2a", 0, 0, 0]], "relaxed_in": "r²SCAN", "starting_structure": "a calculated one from the Alexandria database"}, "ground_state": {"method": "r²SCAN", "program": "dft", "energy_above_hull_meV_per_atom": 73, "magnetic_order": "none"}, "notes_on_the_results": {"notes": ["By Löwdin's projections in the DFT code, Au's d orbitals hold 9.64 electrons, and dxy + dx²−y² − (dxz + dyz)/2 − dz² is 0.00, with z along the axis of Vzz. These counts move charge from anions to cations, so they compare only between sites with like neighbours, and to about 0.03 electron. A positive imbalance makes Vzz more positive, but uneven p orbitals, which aren't counted, often outweigh it.", "The gradient at Au is less sure than the known error says. Those of linear gold(I) were 11 to 38% too small, and those of square-planar gold(III) up to 1.9 mm/s off, most of all where the measured one is near zero.", "At Ca1, Ca2, Ca3 and Sn, a coarser mesh of k-points may change the gradient by up to a quarter, or by 0.04 × 10²¹ V/m² where it is small.", "Where the asymmetry is near 1, Vzz's sign and axis say little."]}, "run_times": {"this_property": ["r²SCAN single point with electric field gradients (11 atoms, 588 k-points): 4.9 min on 4 vCPUs (Intel Xeon).", "r²SCAN single point with electric field gradients on a coarser k-mesh as a check (11 atoms, 288 k-points): 1.8 min on 4 vCPUs (Intel Xeon).", "r²SCAN single point (11 atoms, 288 k-points): 20 s on 16 vCPUs (AMD EPYC).", "Together these used 32 vCPU-minutes."]}}